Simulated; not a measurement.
{"formula": "CaFe2Ga9", "space_group": "P6/mmm", "property": "magnetic ground state among collinear orders", "method": {"name": "r²SCAN", "program": "dft", "known_error": "On metals of V to Ni other than oxides and halides in our tests, it told rightly whether a magnet has a net moment or is an antiferromagnet in 82 of 96, made strong magnets' net moments 14% too large on average, and gave moments to 13 of 22 that have no magnetic order. Its competing phases and elements may have used any of our builds. Put on one zero, their energies agreed within 0.13 meV per atom in nine of ten, but about one magnetic run in fifty ended in another state."}, "notes": ["The moments are spins alone, and a site's is that within a sphere whose radius is about 0.4 of its atom's shortest bond.", "r²SCAN puts the magnetic metals Cr, Fe and Co too low in energy beside many of their compounds, so one that has been made can seem unstable, most of all where that element is among its competing phases.", "Plain r²SCAN's moments in the antiferromagnetic metals that we tested were about right where the measured ones are large, but 1 to 2 μB too high where those are about 2 μB or less. Plain r²SCAN also gives moments, small or large, to many metals that have no magnetic order."], "caution": "Some of these results are doubtful; see the notes after them.", "values": {"magnetic_order": "antiferromagnetic", "kind_of_order_is_decided_in_this_method": true, "net_moment_μB_per_formula_unit": 0.0, "site_moments_μB": {"Fe": [1.2, -1.2]}, "list_of_orders": [{"order": "spins opposed in none of the Fe–Fe pairs at 3.65 Å and 2/3 at 4.61 Å", "energy_meV_per_magnetic_atom": -39}, {"order": "the ground state's order (spins opposed in none of the Fe–Fe pairs at 3.65 Å and all at 4.61 Å)", "energy_meV_per_magnetic_atom": -37}, {"order": "spins opposed in none of the Fe–Fe pairs at 3.65 Å and 1/3 at 4.61 Å", "energy_meV_per_magnetic_atom": -27}, {"order": "parallel spins", "energy_meV_per_magnetic_atom": 0}, {"order": "spins opposed in all of the Fe–Fe pairs at 3.65 Å and all at 4.61 Å", "energy_meV_per_magnetic_atom": 71}]}, "structure": {"cell": {"a": 7.97, "c": 3.667}, "sites": [["Ca", "1a", 0, 0, 0], ["Fe", "2c", "1/3", "2/3", 0], ["Ga", "3f", 0.5, 0, 0], ["Ga", "6m", 0.203, 0.406, 0.5]], "relaxed_in": "r²SCAN", "starting_structure": "a calculated one from the Alexandria database"}, "ground_state": {"method": "r²SCAN", "program": "dft", "energy_above_hull_meV_per_atom": 55}, "notes_on_the_results": {"notes": ["By their coarse meshes of k-points, the list's energies can be several meV off.", "Spins are parallel out to 3.67 Å, and opposed in all of the Fe–Fe pairs at 4.60 Å and in all at 5.88 Å. The spins form alternating (100) layers, 2.3 to 4.6 Å apart.", "This is the lowest state found from 15 collinear starts. The list's distances and energies, per Fe, are from rougher runs with fewer k-points, on the structure relaxed from parallel spins. With the two compared states relaxed and with the full k-points, this state lies 39 meV per Fe below parallel spins. The order that is lowest in the list ends 2.7 meV per Fe above this one. The list leaves out further states, from +22 up."]}}